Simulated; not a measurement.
{"formula": "NaLuPo2", "space_group": "R-3m", "property": "refractive index and optical absorption", "method": {"name": "r²SCAN with spin–orbit coupling, by independent particles, with the shift that would give HSE06's gap without the coupling, and without excitons, local fields or phonons", "program": "dft", "known_error": "In our tests it missed 15 measured gaps of compounds of Tl, Pb or Bi by 0.4 eV on average, mostly too low, and eight refractive indices were 4% too high."}, "notes": ["Each transition is smeared by 0.1 eV, which limits how well an onset is placed.", "The remaining notes are on the crystal's structure and ground state.", "Nearly all the compounds of Po from which the hull is built are copies of like elements' compounds, so a missing competing phase is likelier than usual.", "Without spin–orbit coupling, the gap in r²SCAN+rVV10 of a compound of Pb, Bi or Po can be far wider than the real one, as it is in PbTe and Bi₂Te₃.", "With spin–orbit coupling a gap in r²SCAN+rVV10 is usually too narrow, so it needn't be nearer the real one than the gap without."], "values": {"refractive_index_at_long_wavelengths": 3.03, "electronic_permittivity": 9.21, "refractive_index_at_589_nm": 3.99, "refractive_index_at_589_nm_by_polarisation": {"across c": 4.22, "along c": 3.51}, "birefringence_at_long_wavelengths": 0.322, "birefringence_at_589_nm": 0.718, "abbe_number": null, "onset_of_direct_absorption_at_1_per_μm_eV": 1.41, "onset_above_band_gap_eV": 0.6, "onset_of_direct_absorption_at_10_per_μm_eV": 1.8, "direct_absorption_at_589_nm_per_μm": 28, "efficiency_of_an_ideal_solar_cell_0.5_μm_thick_by_direct_absorption_percent": 15.5}, "structure": {"cell": {"a": 4.433, "c": 22.802}, "sites": [["Na", "3a", 0, 0, 0], ["Lu", "3b", 0, 0, 0.5], ["Po", "6c", 0, 0, 0.2444]], "relaxed_in": "r²SCAN+rVV10", "starting_structure": "a guess, made by putting other elements into another crystal's structure, with its cell estimated from like compounds, by learned potentials and a fit to DFT's volumes"}, "ground_state": {"method": "r²SCAN+rVV10", "program": "dft", "energy_above_hull_meV_per_atom": 0, "magnetic_order": "none"}, "notes_on_the_results": {"notes": ["Every transition is moved down by 0.01 eV, which without the coupling would make the least direct gap 2.14 eV, as in HSE06. The coupling narrows r²SCAN's least direct gap by 0.81 eV, to 1.34 eV, which the shift makes 1.33 eV. It narrows r²SCAN's band gap by 0.83 eV, and the same change turns the 1.64 eV in HSE06 into 0.81 eV.", "Some polarisation reaches 1 per μm at 1.38 eV, and at 1.66 eV all of them do, a spread of 0.28 eV. By axis, it is first reached at 1.38 eV across c and 1.66 eV along c.", "Up to 8 eV, the mean ε₂, smoothed by 0.1 eV, has peaks of 11 at 2.2 eV, 9.1 at 4.3 eV and 9.5 at 5.1 eV.", "Light of 589 nm lies above the direct gap, so the index there is the real part of a complex one, which we haven't tested and which can change fast with the wavelength. The mean index doesn't rise from 656 nm to 486, where it is 3.86 and 2.64, so it has no Abbe number.", "Sunlight (AM1.5G) offers 54.0 mA/cm² above the band gap of 0.81 eV, of which a film 500 nm thick on a mirror, with no reflection at its front, absorbs 33.0 by direct transitions. With only the radiative loss of a perfect absorber with that gap, a film's efficiency would be 15.5%. With so indirect a gap a real film also absorbs with a phonon's help, as silicon does, and could be far more efficient.", "Without the coupling, by the same functional and shift, absorption would reach 1 per μm at 2.20 eV, which is 0.56 eV above its band gap of 1.64 eV; the spread between polarisations would be 0.31 eV; the index at 589 nm would be 3.60; a film's efficiency would be 13.2%."]}, "run_times": {"this_property": ["r²SCAN single point, 2 runs (4 atoms): 9 s (75 k-points) and 17 s (338 k-points) on 4 vCPUs (Intel Xeon).", "r²SCAN single point with band energies, 2 runs (4 atoms, 75 k-points): 10 s (bands at 8 k-points) and 21 s (bands at 69 k-points) on 4 vCPUs (Intel Xeon).", "HSE06 single point with band energies (4 atoms, 108 k-points, bands at 2 k-points): 31 s on 16 vCPUs (Intel Xeon).", "r²SCAN+SOC single point with band energies (4 atoms, 75 k-points, with a search for the band edges over many further k-points): 37 s on 16 vCPUs (Intel Xeon).", "r²SCAN+SOC single point with independent-particle optics (4 atoms, 256 k-points, 16,384-point k-mesh for the optics, 58 empty bands): 19 min on 32 vCPUs (Intel Xeon).", "r²SCAN single point with independent-particle optics (4 atoms, 256 k-points, 16,384-point k-mesh for the optics, 29 empty bands): 2.4 min on 16 vCPUs (Intel Xeon).", "r²SCAN single point with independent-particle optics (4 atoms, 196 k-points, 29 empty bands, k·p interpolation between the k-points): 12 min on 4 vCPUs (Intel Xeon).", "Together these used 12 vCPU-hours."]}}